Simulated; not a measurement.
{"formula": "CeAuGe", "space_group": "P6_3/mmc", "property": "magnetic ground state among collinear orders", "method": {"name": "r²SCAN", "program": "dft", "known_error": "On compounds of Ce, Yb and the actinides in our tests, it told rightly whether a magnet has a net moment or is an antiferromagnet in 29 of 41, and gave moments to 30 of 43 that have no magnetic order. Its competing phases and elements may have used any of our builds. Put on one zero, their energies agreed within 0.13 meV per atom in nine of ten, but about one magnetic run in fifty ended in another state."}, "notes": ["The moments are spins alone, and a site's is that within a sphere whose radius is about 0.4 of its atom's shortest bond.", "The values with spin–orbit coupling rest on a further run, with no atom moved and the spins started along c. All the others leave it out. A small change in Ce's spin doesn't show that the coupling matters little.", "The polarisation is averaged over about 0.1 eV.", "A measured crystal that otherwise matches it is reported with a distortion to a lower symmetry, which the calculated one lacks.", "r²SCAN leaves the 4f electron of trivalent Ce at the Fermi level, which can make an insulator a metal. A partly filled 4f shell has several states in r²SCAN, and a calculation can end in one that is up to 0.1 eV per atom above the lowest.", "r²SCAN can give a metal moments that are too large, or that the real one lacks, and can choose the wrong order.", "The moment on Ce is the spin alone, without the orbital moment, which opposes the spin and is usually larger."], "caution": "Some of these results are doubtful; see the notes after them.", "structure": {"cell": {"a": 4.457, "c": 8.139}, "sites": [["Ce", "2a", 0, 0, 0], ["Au", "2c", "1/3", "2/3", 0.25], ["Ge", "2d", "1/3", "2/3", 0.75]], "relaxed_in": "r²SCAN", "starting_structure": "a calculated one from the Materials Project"}, "values": {"magnetic_order": "ferromagnetic", "kind_of_order_is_decided_in_this_method": false, "net_moment_μB_per_formula_unit": 1.04, "magnetisation_T": 0.17, "site_moments_μB": {"Ce": 1.01}, "spin_polarisation_at_fermi_level_percent": 75, "with_spin_orbit": {"sizes_of_spin_moments_μB": {"Ce": 1.0}, "net_spin_moment_μB_per_formula_unit": 1.03}, "without_it_on_the_same_k_points": {"sizes_of_spin_moments_μB": {"Ce": 1.01}, "net_spin_moment_μB_per_formula_unit": 1.04}, "list_of_orders": [{"order": "spins opposed in all of the Ce–Ce pairs at 4.07 Å and 2/3 at 4.46 Å", "energy_meV_per_magnetic_atom": -0.4}, {"order": "parallel spins", "energy_meV_per_magnetic_atom": 0}, {"order": "spins opposed in half of the Ce–Ce pairs at 4.07 Å and 2/3 at 4.46 Å", "energy_meV_per_magnetic_atom": 0.2}, {"order": "spins opposed in none of the Ce–Ce pairs at 4.07 Å and 2/3 at 4.46 Å", "energy_meV_per_magnetic_atom": 0.3}]}, "measured": ["The measured magnetic order is ferromagnetic, at low temperature, for the crystal whose published structure has space group P6_3mc (quoted by Reimann et al., Zeitschrift für Naturforschung B: A Journal of Chemical Sciences, 2023).", "A real order can be non-collinear, or repeat over a longer distance than any of the few arrangements that are calculated.", "Measured on CeAuGe (P63mc): ordered moment 1.05 μB (for Ce, 1.5 K, neutron powder diffraction).", "Measured on CeAuGe (P63mc): ordered moment 1.1 μB (for Ce, neutron powder diffraction)."], "ground_state": {"method": "r²SCAN", "program": "dft", "energy_above_hull_meV_per_atom": 5}, "notes_on_the_results": {"notes": ["By their coarse meshes of k-points, the list's energies can be several meV off.", "The crystal's relaxation began in space group Pnma with 12 atoms in the primitive cell, and ended within 0.03 Å of the higher symmetry of space group P6_3/mmc.", "The crystal lies 5 meV per atom above another structure of this formula, a measured one (COD 1510083) in space group P6_3mc.", "The magnetic order is undecided, since the lowest states are too close to rank with confidence. One of them has opposed spins and no net moment, and the values are for another.", "This is the lowest state found from 18 collinear starts. The list's distances and energies, per Ce, are from rougher runs with fewer k-points, on the structure relaxed from parallel spins. With the two compared states relaxed and with the full k-points, the best other state lies 0.1 meV per Ce higher. The list leaves out further states, from +0.6 up."]}}